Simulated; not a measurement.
{"formula": "Fr2LiBiBr6", "space_group": "Fm-3m", "property": "electric field gradients and quadrupole couplings", "method": {"name": "r²SCAN+rVV10", "program": "dft", "known_error": "In our tests on 74 crystals, 83 quadrupole couplings of various elements lay typically 10% from the measured ones, and within 25% four times in five, though small ones can be far off."}, "notes": ["The gradients are for atoms at rest. Vzz is the tensor's principal value of largest size. A coupling is the size of eQVzz/h, for the isotope's tabulated quadrupole moment Q (Stone, IAEA, INDC(NDS)-0833, 2021).", "Spin–orbit coupling is left out, which can move the gradients at and beside Bi. In our tests it moved some heavy elements' by next to nothing, and Bi's in Bi₂Se₃ by over half.", "The remaining notes are on the crystal's structure and ground state.", "Nearly all the compounds of Fr from which the hull is built are copies of like elements' compounds, so a missing competing phase is likelier than usual.", "Without spin–orbit coupling, the gap in r²SCAN+rVV10 of a compound of Pb, Bi or Po can be far wider than the real one, as it is in PbTe and Bi₂Te₃.", "With spin–orbit coupling a gap in r²SCAN+rVV10 is usually too narrow, so it needn't be nearer the real one than the gap without."], "structure": {"cell": {"a": 11.126}, "sites": [["Fr", "8c", 0.25, 0.25, 0.25], ["Li", "4a", 0, 0, 0], ["Bi", "4b", 0.5, 0.5, 0.5], ["Br", "24e", 0.2444, 0, 0]], "relaxed_in": "r²SCAN+rVV10", "starting_structure": "a guess, made by putting other elements into another crystal's structure, with its cell estimated from like compounds, by learned potentials and a fit to DFT's volumes"}, "values": {"sites": {"Fr": {"Vzz_1e21_V_per_m2": 0.0}, "Li": {"Vzz_1e21_V_per_m2": 0.0}, "Bi": {"Vzz_1e21_V_per_m2": 0.0}, "Br": {"Vzz_1e21_V_per_m2": 23.3, "asymmetry": 0.0, "Vzz_axis": "along ⟨100⟩ (along its bonds to Bi and Li)", "isotope": "79Br", "quadrupole_coupling_size_MHz": 174, "highest_NQR_line_MHz": 87.1}}}, "ground_state": {"method": "r²SCAN+rVV10", "program": "dft", "energy_above_hull_meV_per_atom": 0, "magnetic_order": "none"}, "notes_on_the_results": {"notes": ["Among the atoms of Br, Vzz lies along 3 different directions.", "By Löwdin's projections, Br's p orbital along the axis of Vzz holds 1.70 electrons, and the two across it 1.94 each on average. These counts move charge from anions to cations, so they compare only between sites with like neighbours, and to about 0.03 electron. In our tests such counts followed large changes of a gradient, but not always those of about 10%."]}, "run_times": {"this_property": ["r²SCAN+rVV10 single point with electric field gradients (10 atoms, 5×5×5 k-mesh): 27 s on 4 vCPUs (Intel Xeon).", "r²SCAN+rVV10 single point (10 atoms, 5×5×5 k-mesh): 33 s on 4 vCPUs (Intel Xeon).", "Together these used 4.0 vCPU-minutes."]}}